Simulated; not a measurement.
{"formula": "Sr4LaTi5O15", "space_group": "C2/m", "property": "magnetic ground state among collinear orders", "method": {"name": "r²SCAN+U (U = 1.4 eV on Ti)", "program": "dft", "known_error": "On oxides and halides with a U in our tests, it told rightly whether a magnet has a net moment or is an antiferromagnet in 158 of 184, missed measured ordered moments by 0.3 μB on average, and gave an order to 10 of 11 that really have none. Its competing phases and elements may have used any of our builds. Put on one zero, their energies agreed within 0.13 meV per atom in nine of ten, but about one magnetic run in fifty ended in another state."}, "notes": ["The moments are spins alone, and a site's is that within a sphere whose radius is about 0.4 of its atom's shortest bond.", "A label such as Ti1 counts that element's sites, in the structure's order.", "The polarisation is averaged over about 0.1 eV."], "caution": "Some of these results are doubtful; see the notes after them.", "values": {"magnetic_order": "ferromagnetic", "kind_of_order_is_decided_in_this_method": false, "net_moment_μB_per_formula_unit": 0.93, "magnetisation_T": 0.036, "site_moments_μB": {"Ti1": 0.14, "Ti2": 0.15, "Ti3": 0.14}, "spin_polarisation_at_fermi_level_percent": 57, "list_of_orders": [{"order": "parallel spins", "energy_meV_per_magnetic_atom": -2.1}, {"order": "no moments", "energy_meV_per_magnetic_atom": 0}]}, "structure": {"cell": {"a": 16.623, "b": 5.541, "c": 6.785, "beta": 105.8}, "sites": [["Sr", "4i", 0.2002, 0, 0.8], ["Sr", "4i", 0.3995, 0, 0.5994], ["La", "2a", 0, 0, 0], ["Ti", "2c", 0, 0, 0.5], ["Ti", "4i", 0.2006, 0, 0.302], ["Ti", "4i", 0.3992, 0, 0.0995], ["O", "2b", 0, 0.5, 0], ["O", "4f", 0.25, 0.25, 0.5], ["O", "4i", 0.0988, 0, 0.3972], ["O", "4i", 0.2992, 0, 0.1959], ["O", "8j", 0.049, 0.2471, 0.7044], ["O", "8j", 0.1466, 0.2465, 0.0997]], "relaxed_in": "r²SCAN+U (U = 1.4 eV on Ti)", "starting_structure": "a calculated one from the Materials Project"}, "ground_state": {"method": "r²SCAN+U", "program": "dft", "energy_above_hull_meV_per_atom": 2}, "notes_on_the_results": {"notes": ["By their coarse meshes of k-points, the list's energies can be several meV off.", "The magnetic order is undecided, since the lowest states are too close to rank with confidence. One of them has no moments, and the values are for another. The pairs that O bridges at over 140° are Ti–O–Ti at 3.92 Å (176 to 180°) and 3.94 Å (180°).", "This is the lowest state found from eight collinear starts. The list's distances and energies, per Ti, are from rougher runs with fewer k-points, on the structure relaxed from parallel spins. With the two compared states relaxed and with the full k-points, the best other state lies 2.3 meV per Ti higher.", "The electrons with a U may settle in several states, and this is the lowest that a search found in this cell.", "The ground state's Fermi level lies about 0.4 eV above a gap of about 2.5 eV, with 1 electron between them for every 25 atoms. A functional without exact exchange, or a high symmetry, can spread out a carrier that the real crystal traps. It isn't a half-metal: the minority spin has a gap of 2.95 eV, but the Fermi level lies 0.06 eV above it.", "The crystal comes out as a metal with its U, which suits insulators: a U favours moments, and an order of charges or orbitals that would open a gap can be missed."]}}